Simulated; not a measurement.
{"formula": "Mo8O23", "space_group": "P2/c", "property": "surface energy and band edges", "of": {"face": "(1 0 -2)", "termination": "O, with half a plane of O at 0.53 Å and MoO at 1.77 Å beneath it as cut"}, "method": {"name": "r²SCAN+U (U = 2.7 eV on Mo) on a slab", "program": "dft"}, "notes": ["Those differ slightly, which adds to the error of any difference between the runs, and can by itself fail a check.", "The cut isn't flat, but goes round some atoms.", "The cut breaks 5.4 Mo–O (1.88 to 2.00 Å) bonds per nm², for the two new faces together.", "With a U, the d or f electrons at a face may have several states, and no other was sought.", "The slab is bare and stoichiometric. A learned potential (PET-OMat) chose its cut and starting positions, from which r²SCAN+U relaxed it, with its middle held.", "The remaining notes are on the crystal's structure and ground state.", "r²SCAN+U can choose the wrong magnetic order, or give one to a crystal that really has none."], "caution": "Some of these results are doubtful; see the notes after them.", "structure": {"cell": {"a": 13.435, "b": 4.057, "c": 17.023, "beta": 106.37}, "sites": [["Mo", "4g", 0.0653, 0.0851, 0.4179], ["Mo", "4g", 0.1836, 0.0825, 0.7455], ["Mo", "4g", 0.3156, 0.088, 0.0804], ["Mo", "4g", 0.445, 0.0913, 0.9029], ["O", "2a", 0, 0, 0], ["O", "4g", 0.0656, -0.0065, 0.1644], ["O", "4g", 0.0671, 0.4967, 0.9158], ["O", "4g", 0.1298, -0.007, 0.3297], ["O", "4g", 0.1917, 0.4975, 0.2454], ["O", "4g", 0.2006, -0.0033, 0.4969], ["O", "4g", 0.2627, 0.0148, 0.1646], ["O", "4g", 0.3205, 0.4917, 0.5776], ["O", "4g", 0.326, -0.0107, 0.3274], ["O", "4g", 0.4106, 0.0025, 0.0038], ["O", "4g", 0.4469, 0.4877, 0.4074], ["O", "4g", 0.4573, -0.0103, 0.1515]], "relaxed_in": "r²SCAN+U (U = 2.7 eV on Mo)", "starting_structure": "a measured one from the Crystallography Open Database", "slab": {"atoms": 186, "thickness_A": 24.0, "surface_cell": {"a": 4.06, "b": 27.46, "gamma": 90.0}}}, "values": {"surface_energy_J_per_m2": null, "ionisation_energy_eV": null, "electron_affinity_eV": null}, "ground_state": {"method": "r²SCAN+U", "program": "dft", "energy_above_hull_meV_per_atom": 0, "magnetic_order": "antiferromagnetic"}, "notes_on_the_results": {"notes": ["The slab, or the cell that it's set against, may not have kept the crystal's state of spins and orbitals, since the slab has under a quarter of that cell's gap. So its figures are unreliable, and none is given as a value.", "The remaining notes are on the crystal's structure and ground state.", "Where a spin is spread over several atoms, as here, the gap in r²SCAN+U was mostly from a tenth to nearly all of HSE06's in our tests."], "on_the_method": {"known_error": "None applies, since it gives no value."}}, "run_times": {"this_property": ["The learned potential PET-OMat, first guess at the structure, which DFT may not use (62 atoms): 25 s on 4 vCPUs (AMD EPYC).", "The learned potential PET-OMat, screening and relaxations of candidate slabs, 5 runs: from 9 s (at most 96 atoms) to 25 min (at most 200 atoms, 10 faces) on 16 vCPUs, summing to 35 min.", "r²SCAN+U relaxation in a fixed cell, 5 runs (spin-polarised, cell with vacuum): from 2.3 min (62 atoms, 12 k-points, 6 steps) to 17 min (124 atoms, 6 k-points, 12 steps) on 16 vCPUs (AMD EPYC), summing to 53 min.", "r²SCAN+U relaxation in a fixed cell, 3 runs (spin-polarised, cell with vacuum): from 14 min (310 atoms, 4 k-points, 8 steps) to 69 min (186 atoms, 18 k-points, 13 steps) on 32 vCPUs, summing to 2.2 h.", "r²SCAN+U single point, 4 runs (spin-polarised, cell with vacuum): from 6.2 min (186 atoms, 6 k-points) to 33 min (186 atoms, 28 k-points) on 32 vCPUs, summing to 75 min.", "r²SCAN+U single point, 9 runs (spin-polarised): from 56 s (62 atoms, 8 k-points, cell with vacuum) to 8.5 min (62 atoms, 252 k-points) on 16 vCPUs (AMD EPYC), summing to 36 min.", "r²SCAN+U single point with band energies, 2 runs (spin-polarised, cell with vacuum): 8.9 min (124 atoms, 21 k-points, bands at 26 k-points) and 20 min (310 atoms, 6 k-points, bands at 14 k-points) on 32 vCPUs (AMD EPYC).", "r²SCAN+U single point with band energies, 2 runs (62 atoms, bands at 1 k-point, spin-polarised): 40 s (15 k-points) and 73 s (30 k-points) on 16 vCPUs (AMD EPYC).", "HSE06 single point with band energies (62 atoms, 6 k-points, bands at 3 k-points, spin-polarised): 4.4 min on 32 vCPUs (AMD EPYC).", "PBEsol+U single point, 2 runs (62 atoms, 4 k-points, spin-polarised): 40 to 49 s each on 4 vCPUs (AMD EPYC).", "PBEsol+U search for the lowest filling of the orbitals (62 atoms, 4 k-points, spin-polarised, light settings): 2.0 min on 16 vCPUs (AMD EPYC).", "HSE06 single point with band energies (62 atoms, 6 k-points, bands at 3 k-points, spin-polarised): 16 min on 32 vCPUs (AMD EPYC).", "HSE06 single point (62 atoms, 8 k-points, spin-polarised, cell with vacuum): 9.1 min on 16 vCPUs (AMD EPYC).", "HSE06 single point, with its SCF unconverged (124 atoms, 5 k-points, spin-polarised, cell with vacuum): 58 min on 32 vCPUs (Intel Xeon).", "HSE06 single point (124 atoms, 5 k-points, spin-polarised, cell with vacuum): 5.9 h on 32 vCPUs (Intel Xeon).", "Together these used 393 vCPU-hours.", "These runs were for 4 cuts of its faces together."]}}